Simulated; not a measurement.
{"formula": "Na3MnCr3Se8", "space_group": "R-3m", "property": "magnetic ordering temperature, exchange couplings and magnons", "method": {"name": "r²SCAN fit to collinear orders' energies, with a classical Monte Carlo", "program": "The DFT code and UppASD 6.0.2", "known_error": "On insulators in our tests, it came within a quarter of the measured ordering temperature for 8 of 17, and was mostly too high."}, "notes": ["These values belong to the calculated collinear order, which may well not be the real one, and another order would have others.", "The couplings are from the energies of collinear orders, with the relaxed crystal held. 14 runs were made, in cells of up to 30 atoms. The k-meshes have 60 to 125 points.", "The Curie–Weiss temperature is much rougher than an ordering temperature, and can have the wrong sign where couplings compete.", "A coupling's neighbours are the number of such pairs that an atom of its first site has, on average.", "With the same couplings, quantum spins S would have mean-field and Curie–Weiss temperatures (S + 1)/S times as large as these classical ones.", "For Cr, Mn, Fe and Ni, r²SCAN's couplings are about 1.2 to 2.2 times too strong (judging by Alaei et al., arXiv:2504.15764). Classical spins order too low, which partly hides that in the temperature.", "The remaining notes are on the crystal's structure and ground state.", "r²SCAN can choose the wrong magnetic order, or give one to a crystal that really has none."], "caution": "Some of these results are doubtful; see the notes after them.", "values": {"curie_temperature_K": 78, "mean_field_temperature_K": 275, "curie_weiss_temperature_K": 271, "model_keeps_the_order": true, "magnon_bandwidth_meV": 100, "spin_wave_stiffness_meV_Å2": 19, "exchange_stiffness_pJ_per_m": 0.27, "mean_spins_with_what_they_induce_μB": {"Mn": 3.0, "Cr": 3.0}, "chief_couplings": [{"pair": "Mn–Cr", "distance_Å": 3.71, "neighbours": 6, "J_meV": 17.8}, {"pair": "Mn–Cr", "distance_Å": 6.42, "neighbours": 6, "J_meV": 0.7}, {"pair": "Mn–Cr", "distance_Å": 7.19, "neighbours": 6, "J_meV": 0.23}, {"pair": "Cr–Cr", "distance_Å": 3.71, "neighbours": 4, "J_meV": 9.3}, {"pair": "Cr–Cr", "distance_Å": 6.42, "neighbours": 4, "J_meV": 0.9}, {"pair": "Cr–Cr", "distance_Å": 7.19, "neighbours": 4, "J_meV": -0.2}, {"pair": "Mn–Mn", "distance_Å": 7.42, "neighbours": 6, "J_meV": -10.8}]}, "structure": {"cell": {"a": 7.417, "c": 20.598}, "sites": [["Na", "9d", 0.5, 0, 0.5], ["Mn", "3a", 0, 0, 0], ["Cr", "9e", 0.5, 0, 0], ["Se", "6c", 0, 0, 0.2657], ["Se", "18h", 0.1656, 0.8344, 0.0663]], "relaxed_in": "r²SCAN", "starting_structure": "a calculated one from the Alexandria database"}, "ground_state": {"method": "r²SCAN", "program": "dft", "energy_above_hull_meV_per_atom": 0, "magnetic_order": "ferromagnetic", "kind_of_order_is_decided_in_this_method": false}, "notes_on_the_results": {"notes": ["They are fitted to E = −Σ J e·e over pairs of unit vectors, so a positive J favours parallel spins. There are 7 couplings, out to 7.4 Å, which take in those of longer bonds. The fit has no separate term for 2 bonds within that reach, the shortest at 7.42 Å, so their couplings are either missing or taken in by others. The fit misses the energies by 0.15 meV per spin, where those energies span 58 meV per spin. In this method it is a metal, whose couplings can reach much further than these cells show, so the fit is rougher than an insulator's.", "All of one atom's couplings add up to: Mn +47.9, Cr +77.4 meV.", "In the model this order is stable against every small turn, so no spiral, canting or other order lies lower.", "In one direction its order has next to no stiffness, since its layers or chains are hardly coupled or since couplings cancel, and a lone layer or chain of such spins never quite orders. So the Monte Carlo's figure is only an estimate: the temperature at which the order spreads across the finite sample that was simulated, or across one of its layers. Whether and where the real crystal orders would depend on its anisotropy and on quantum fluctuations, which are left out.", "The magnons are from linear spin-wave theory without anisotropy. Their stiffness is the geometric mean of three principal values that run from 1.3 to 71 meV Å². The higher magnons would be broadened by the electrons' spin flips.", "The remaining notes are on the crystal's structure and ground state.", "The magnetic order is undecided, since the lowest states are too close to rank with confidence.", "The gap depends on the order: in r²SCAN and on the same k-points, another state, with opposed spins and no net moment, has a gap of 0.35 eV.", "Calculated moments can open a gap as narrow as this crystal's in one that is really a metal, as r²SCAN's do in TaSe₂, though a real gap may also be wider."]}, "run_times": {"this_property": ["r²SCAN single point, 2 runs (15 atoms, 5×5×5 k-mesh, spin-polarised): 42 to 44 s each on 4 vCPUs (Intel Xeon).", "r²SCAN single point, 12 runs (spin-polarised): from 18 s (30 atoms, 64 k-points) to 81 s (30 atoms, 60 k-points) on 16 vCPUs (Intel Xeon), summing to 8.8 min.", "UppASD, classical Heisenberg Monte Carlo temperature scan with the model's ground state and spin waves (4 spins and 39 couplings per cell, supercells of some thousands of spins): 78 s on 16 vCPUs (AMD EPYC).", "Together these used 2.8 vCPU-hours."]}}